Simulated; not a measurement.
{"formula": "ZrTiSbP", "space_group": "P-6m2", "property": "orbital make-up of the electronic states", "method": {"name": "r²SCAN, with Löwdin's projections of the states", "program": "our DFT code", "known_error": "In our tests on 61 crystals, our DFT code and VASP agreed within 0.05 eV on a centre and 1 point on a share nine times in ten, but another choice of orbitals often changes a share by 10 to 60% of itself, and typically moves a centre by 0.1 eV, or by 0.3 for an early metal's d and 0.7 for a metal's p."}, "notes": ["Our DFT code projects the states on free atoms' orbitals, made orthogonal by Löwdin's method, and our own script averages over energy, so counts and shares are approximate.", "A shell's centre is the mean energy of the middle 80% of its filled states, over all its element's atoms, and its marks are the means around their 10% and 90% points. Its count includes its share of the bonds, so a formally empty shell has one too.", "Energies are from the Fermi level, and states are counted down to −17 eV. A shell may have gaps between its marks, so its centre is a mean and needn't be a level. Weight in a distant band can pull a mark far out, and the centre too.", "Densities of states are of both spins, and are converged to about 5%, except beside narrow peaks and in dips. Those at the Fermi level are averaged over about 0.1 eV, so beside a steep edge they take in its tail.", "The rest of the states lies in shells that aren't named, such as most elements' outer s, or in no orbital, as between the atoms. Most metals' empty p shells aren't projected on, so their neighbours' counts and shares take in part of that weight.", "These states are calculated without spin–orbit coupling, which would split Sb 5p."], "structure": {"cell": {"a": 3.745, "c": 12.937}, "sites": [["Zr", "2g", 0, 0, 0.3455], ["Ti", "2h", "1/3", "2/3", 0.1418], ["Sb", "1a", 0, 0, 0], ["Sb", "1d", "1/3", "2/3", 0.5], ["P", "2i", "2/3", "1/3", 0.2346]], "relaxed_in": "r²SCAN", "starting_structure": "a calculated one from the Open Quantum Materials Database"}, "values": {"filled_shells": {"Zr 4d": {"electrons_per_atom": 3.2, "centre_eV": -2.7, "lower_mark_eV": null, "upper_mark_eV": -0.5}, "Ti 3d": {"electrons_per_atom": 3.0, "centre_eV": -2.19, "lower_mark_eV": -5.8, "upper_mark_eV": -0.4}, "Sb 5s": {"electrons_per_atom": 1.6, "centre_eV": -9.65, "lower_mark_eV": -10.5, "upper_mark_eV": -7.5}, "Sb 5p": {"electrons_per_atom": 3.6, "centre_eV": -2.92, "lower_mark_eV": -5.0, "upper_mark_eV": -1.1}, "P 3p": {"electrons_per_atom": 3.8, "centre_eV": -4.02, "lower_mark_eV": -5.4, "upper_mark_eV": -2.7}}, "states_at_the_fermi_level_per_eV_per_atom": 0.3, "mean_states_per_eV_per_atom_in_ranges_from_the_fermi_level": {"−1.5 to 0 eV": 0.51, "−0.3 to 0 eV": 0.37, "0 to 0.3 eV": 0.28, "0 to 1.5 eV": 0.69}, "shares_at_the_fermi_level_percent": {"Ti 3d": 56, "Zr 4d": 33, "Sb 5p": 4, "P 3p": 2, "Sb 5s": 1, "the rest": 5}, "states_at_the_fermi_level_per_eV_per_atom_of_its_element": {"Zr 4d": 0.39, "Ti 3d": 0.68, "Sb 5s": 0.006, "Sb 5p": 0.045, "P 3p": 0.023}}, "ground_state": {"method": "r²SCAN", "program": "our DFT code", "energy_above_hull_meV_per_atom": 11, "magnetic_order": "none"}, "notes_on_the_results": {"notes": ["Part of Zr 4d lies far down, among the s bands, which pull its lower mark down to −7.4 eV, so that isn't given as a value.", "Within 1.5 eV of the Fermi level the density of states, per eV and atom and averaged over about 0.1 eV, is highest (1.76) at the upper end of that range. Within 1.5 eV of the Fermi level it is lowest (0.27) at +0.15 eV."]}, "run_times": {"this_property": ["Our DFT code, r²SCAN single point with density of states (8 atoms, 363 k-points, 2,000-point k-mesh for the density of states): 50 s on 4 vCPUs (AMD EPYC)."]}}